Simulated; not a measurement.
{"formula": "Zn2MnTaO6", "space_group": "P1", "property": "surface energy and band edges", "of": {"face": "(0 0 1)", "terminations": ["Zn, with 2 O at 0.58 Å beneath it as cut", "Mn, with 3 O at 1.03 Å beneath it as cut"]}, "method": {"name": "r²SCAN+U (U = 1.7 eV on Mn) on a slab", "program": "dft"}, "notes": ["The slab's two sides differ, so its energy and stress are their means, and any pair of numbers is in the order of the terminations.", "In the slab, the orbitals that have a U started from the crystal's own filling. The free atoms were slightly shaken. The outer ions' other fillings weren't searched, and one may lie lower.", "The slab is bare and stoichiometric. A learned potential (PET-OMat) chose its cut and starting positions, from which r²SCAN+U relaxed it, with its middle held.", "The values leave out spin–orbit coupling.", "The remaining notes are on the crystal's structure and ground state.", "In our tests on oxides, the gap in r²SCAN with a U missed measured ones by 0.5 eV on average, and was about as often too wide as too narrow.", "r²SCAN+U can choose the wrong magnetic order, or give one to a crystal that really has none."], "caution": "Some of these results are doubtful; see the notes after them.", "values": {"mean_surface_energy_J_per_m2": null, "ionisation_energy_eV": null, "electron_affinity_eV": null}, "structure": {"cell": {"a": 5.063, "b": 5.193, "c": 5.382, "alpha": 63.14, "beta": 89.75, "gamma": 61.9}, "sites": [["Zn", "1a", 0, 0, 0], ["Zn", "1a", 0.499, 0.017, 0.459], ["Mn", "1a", 0.7733, 0.4603, 0.3181], ["Ta", "1a", 0.2698, 0.4644, 0.8115], ["O", "1a", 0.0275, 0.5798, 0.0883], ["O", "1a", 0.1905, 0.9177, 0.6325], ["O", "1a", 0.3734, 0.9916, 0.0978], ["O", "1a", 0.5442, 0.3076, 0.587], ["O", "1a", 0.6637, 0.2978, 0.1038], ["O", "1a", 0.8992, 0.5745, 0.58]], "relaxed_in": "r²SCAN+U (U = 1.7 eV on Mn)", "starting_structure": "a calculated one from the Alexandria database", "slab": {"atoms": 60, "thickness_A": 13.9, "surface_cell": {"a": 5.06, "b": 9.16, "gamma": 91.1}}}, "ground_state": {"method": "r²SCAN+U", "program": "dft", "energy_above_hull_meV_per_atom": 56, "magnetic_order": "antiferromagnetic"}, "notes_on_the_results": {"notes": ["The slab, or the cell that it's set against, may not have kept the crystal's state of spins and orbitals. So its figures are unreliable, and none is given as a value.", "The cut breaks 12.9 Mn–O (1.97 to 2.32 Å) and 8.6 Zn–O (2.13 to 2.26 Å) bonds per nm², besides 4.3 Zn–O (2.53 Å) contacts, for the two new faces together."], "on_the_method": {"known_error": "None applies, since it gives no value."}}, "run_times": {"this_property": ["The learned potential PET-OMat, first guess at the structure, which DFT may not use (20 atoms): 13 s on 4 vCPUs (AMD EPYC).", "The learned potential PET-OMat, screening and relaxations of candidate slabs, 6 runs: from 79 s (at most 96 atoms, 1 face) to 8.3 min (at most 96 atoms, 13 faces) on 16 vCPUs, summing to 17 min.", "r²SCAN+U single point, 22 runs (spin-polarised): from 11 s (20 atoms, 72 k-points) to 41 min (100 atoms, 66 k-points, cell with vacuum) on 16 vCPUs, summing to 2.5 h.", "r²SCAN+U relaxation in a fixed cell, 2 runs (spin-polarised): 47 s (20 atoms, 72 k-points, 6 steps) and 10 min (60 atoms, 8 k-points, cell with vacuum, 14 steps) on 16 vCPUs (Intel Xeon).", "r²SCAN+U single point with band energies (20 atoms, 32 k-points, bands at 1 k-point, spin-polarised): 46 s on 4 vCPUs (Intel Xeon).", "HSE06 single point with band energies (20 atoms, 32 k-points, bands at 2 k-points, spin-polarised): 63 s on 16 vCPUs (AMD EPYC).", "Together these used 47 vCPU-hours.", "These runs were for 5 cuts of its faces together."]}}